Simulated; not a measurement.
{"formula": "Ba2Ca2BiSbS", "space_group": "I4mm", "property": "effective masses", "method": {"name": "r²SCAN+rVV10 without spin–orbit coupling or phonons, as the bare bands' conductivity masses, averaged over each edge's carriers at 300 K", "program": "The DFT code and BoltzTraP2 26.3.1"}, "notes": ["A carrier's mass is the harmonic mean over directions.", "The distance to the next band is the least at one k-point, among the states within 0.1 eV of the edge.", "Spin–orbit coupling on its heavy atoms can change the masses markedly.", "Spin–orbit coupling splits a degenerate valence top, and can make the holes' density-of-states mass lighter.", "Coordinates of k are in the reciprocal axes of the conventional cell.", "The remaining notes are on the crystal's structure and ground state.", "The ground state's two gaps alone don't show whether spin–orbit coupling has inverted the bands.", "Without spin–orbit coupling, the gap in r²SCAN+rVV10 of a compound of Pb, Bi or Po can be far wider than the real one, as it is in PbTe and Bi₂Te₃.", "With spin–orbit coupling a gap in r²SCAN+rVV10 is usually too narrow, unless the bands are inverted, so it needn't be nearer the real one than the gap without."], "caution": "Some of these results are doubtful; see the notes after them.", "structure": {"cell": {"a": 5.241, "c": 18.062}, "sites": [["Ba", "2a", 0, 0, 0], ["Ba", "2a", 0, 0, 0.3472], ["Ca", "4b", 0, 0.5, 0.1715], ["Bi", "2a", 0, 0, 0.8003], ["Sb", "2a", 0, 0, 0.5471], ["S", "2a", 0, 0, 0.1733]], "relaxed_in": "r²SCAN+rVV10", "starting_structure": "a calculated one from the Open Quantum Materials Database"}, "values": {"electron_mass_mₑ": 0.26, "electron_masses_by_direction_mₑ": {"in the ab plane": 0.19, "along c": 1.3}, "electron_density_of_states_mass_mₑ": 0.33, "effective_density_of_conduction_states_at_300_K_per_cm3": 4.8e+18, "conduction_bottom_at": "zone-boundary point k = (0, 0, 1)", "distance_to_the_next_conduction_band_eV": 0.7, "hole_mass_mₑ": 0.45, "hole_masses_by_direction_mₑ": {"in the ab plane": 0.39, "along c": 0.68}, "hole_density_of_states_mass_mₑ": 1.5, "effective_density_of_valence_states_at_300_K_per_cm3": 4.8e+19, "valence_top_at": "zone-boundary point k = (0, 0, 1)", "distance_to_the_next_valence_band_eV": 0.0}, "ground_state": {"method": "r²SCAN+rVV10", "program": "dft", "energy_above_hull_meV_per_atom": 0, "magnetic_order": "none"}, "notes_on_the_results": {"notes": ["Two bands meet at the valence top.", "Spin–orbit coupling may invert these bands, which would make these masses false."], "on_the_method": {"known_error": "Spin–orbit coupling takes much of this crystal's gap, so these masses can be far off, which our tests don't cover."}}, "run_times": {"this_property": ["r²SCAN+rVV10 single point with band energies, 3 runs (7 atoms, 100 k-points): from 14 s (bands at 1 k-point) to 32 s (bands at 71 k-points) on 4 vCPUs (AMD EPYC), summing to 64 s.", "r²SCAN+rVV10 single point with band energies, 4 runs (7 atoms, 100 k-points): from 12 s (bands at 144 k-points) to 15 s (bands at 257 k-points) on 16 vCPUs (AMD EPYC), summing to 54 s.", "BoltzTraP2, band interpolation and Boltzmann transport (7 atoms, 4 bands, 482 irreducible k-points): 11 s on 4 vCPUs (AMD EPYC).", "Together these used 19 vCPU-minutes."]}}